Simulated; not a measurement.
{"formula": "Ti4InC2Sb", "space_group": "P-6m2", "property": "relaxed structure and formation energy", "method": {"name": "r²SCAN", "program": "dft", "known_error": "On alloys and other crystals with few anions or none in our tests, it missed measured formation enthalpies by 0.05 eV per atom and volumes by 1.5% on average. Its competing phases and elements may have used any of our builds. Put on one zero, their energies agreed within 0.13 meV per atom in nine of ten, but about one magnetic run in fifty ended in another state."}, "notes": ["A learned potential took the relaxation's first steps, and DFT finished it. No distortion of lower symmetry was looked for, except any that an order of spins or orbitals brings, so the crystal may be unstable against one.", "The values with spin–orbit coupling rest on a further run, with no atom moved. All the others leave it out.", "The hull is built from a list of measured and predicted phases of these elements, in the same method. Most of those were relaxed by a learned potential and then loosely by DFT, which in a few left the potential's cell as it was.", "In our tests the cohesive energies of 22 transition metals missed by 0.4 eV per atom on average, and a compound carries its elements' errors in proportion.", "The states at the Fermi level are averaged over about 0.1 eV.", "A label such as Ti1 counts that element's sites, in the structure's order.", "Our list of phases has no other structure of this formula, so none was compared."], "structure": {"cell": {"a": 3.179, "c": 13.693}, "sites": [["Ti", "2g", 0, 0, 0.3364], ["Ti", "2h", "1/3", "2/3", 0.1759], ["In", "1a", 0, 0, 0], ["C", "2i", "2/3", "1/3", 0.2554], ["Sb", "1d", "1/3", "2/3", 0.5]], "relaxed_in": "r²SCAN", "before_relaxation": {"source": "a calculated one from the Open Quantum Materials Database", "space_group": "P-6m2", "cell": {"a": 3.186, "c": 13.745}, "sites": [["Ti", "2g", 0, 0, 0.3357], ["Ti", "2h", "1/3", "2/3", 0.1759], ["In", "1a", 0, 0, 0], ["C", "2i", "2/3", "1/3", 0.255], ["Sb", "1d", "1/3", "2/3", 0.5]]}}, "values": {"formation_energy_eV_per_atom": -0.775, "energy_above_hull_meV_per_atom": 33, "cohesive_energy_eV_per_atom": 5.64, "band_gap_eV": 0.0, "states_at_fermi_level_per_eV_per_atom": 0.36, "unenhanced_sommerfeld_coefficient_mJ_per_K2_per_mol_of_atoms": 0.86, "density_g_per_cm3": 6.26, "volume_Å3_per_atom": 14.98, "magnetic_order": "none", "formation_energy_with_spin_orbit_eV_per_atom": -0.775, "band_gap_with_spin_orbit_eV": 0.0, "states_at_fermi_level_with_spin_orbit_per_eV_per_atom": 0.37, "dimensions_of_bonding": 3, "is_polar": false, "nearest_neighbours_Å": {"Ti–C": 2.13, "Ti–Sb": 2.9, "Ti–In": 3.03}, "neighbours": {"Ti1": "3 C at 2.14 Å, 9 Ti (3 at 2.86 and 6 at 3.18 Å) and 3 Sb at 2.90 Å", "Ti2": "3 C at 2.13 Å, 9 Ti (3 at 2.86 and 6 at 3.18 Å) and 3 In at 3.03 Å", "In": "6 Ti at 3.03 Å and 6 In at 3.18 Å [anticuboctahedron]", "C": "6 Ti (3 at 2.13 and 3 at 2.14 Å) [CTi₆ octahedron, angles 84 to 96°]", "Sb": "6 Ti at 2.90 Å and 6 Sb at 3.18 Å [anticuboctahedron]"}, "lowest_mixture_of_other_formulas": [{"formula": "Ti3InC2", "space_group": "P6_3/mmc", "share_of_atoms": 0.75, "formation_energy_eV_per_atom": -0.887, "structure_is_by_analogy": true}, {"formula": "TiSb", "space_group": "P6_3/mmc", "share_of_atoms": 0.25, "formation_energy_eV_per_atom": -0.567, "structure_is_from": "the Materials Project"}], "energy_above_that_mixture_meV_per_atom": 33}, "notes_on_the_results": {"notes": ["Through its 3 C, each Ti shares edges with 3 Ti, and corners with 9 Ti (Ti–C–Ti 96 to 180°). That count leaves out In and Sb.", "The formation energy is relative to ω-Ti (lower in r²SCAN than its usual form), tetragonal In, graphite and rhombohedral Sb.", "No lower state came from starting with parallel spins."]}, "run_times": {"relaxation_and_ground_state": ["The learned potential PET-MAD, first guess at the structure, which DFT may not use (8 atoms): 17 s on 4 vCPUs (AMD EPYC).", "r²SCAN single point, 5 runs (8 atoms): from 8 s (363 k-points, light settings) to 18 s (1,024 k-points) on 4 vCPUs (AMD EPYC), summing to 64 s.", "r²SCAN relaxation (8 atoms, 432 k-points, 5 steps): 20 s on 4 vCPUs (AMD EPYC).", "r²SCAN relaxation (8 atoms, 1,024 k-points, 5 steps): 13 s on 16 vCPUs (AMD EPYC).", "r²SCAN single point with band energies (8 atoms, 432 k-points, bands at 164 k-points): 26 s on 4 vCPUs (AMD EPYC).", "r²SCAN single point with density of states (8 atoms, 243 k-points, 1,944-point k-mesh for the density of states): 19 s on 4 vCPUs (AMD EPYC).", "r²SCAN+SOC single point with density of states (8 atoms, 243 k-points, 1,944-point k-mesh for the density of states): 18 s on 16 vCPUs (AMD EPYC).", "Together these used 18 vCPU-minutes."]}}